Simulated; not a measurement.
{"formula": "SrNi2SnSb", "space_group": "P4/nmm", "property": "Mössbauer parameters", "of": {"nucleus": "121Sb"}, "method": {"name": "r²SCAN", "program": "dft", "known_error": "In our tests its isomer shifts missed 16 measured ones by 0.5 mm/s on average, and its quadrupole couplings missed 83 measured ones of various elements, three of them Sb's, by 10% in the median."}, "notes": ["The parameters are for atoms at rest. Velocities are for the γ ray of 37.13 keV. The coupling is eQVzz, for the ground level's tabulated quadrupole moment Q of −543 mb (Stone, IAEA, INDC(NDS)-0833, 2021).", "The isomer shift is against InSb, from the density at the nucleus by a straight line that is fitted to the measured shifts of 16 sites. In our tests that line put InSb itself at +0.47 mm/s, and not at zero. How well it ranks similar crystals hasn't been tested.", "Spin–orbit coupling is left out, which can move the gradients at and beside Sn and Sb. In our tests it moved some heavy elements' by next to nothing, and Bi's in Bi₂Se₃ by over half."], "structure": {"origin_choice": 2, "cell": {"a": 4.44, "c": 10.387}, "sites": [["Sr", "2c", 0.25, 0.25, 0.2412], ["Ni", "2a", 0.75, 0.25, 0], ["Ni", "2c", 0.25, 0.25, 0.6297], ["Sn", "2b", 0.75, 0.25, 0.5], ["Sb", "2c", 0.25, 0.25, 0.8761]], "relaxed_in": "r²SCAN", "starting_structure": "a calculated one from the Open Quantum Materials Database"}, "values": {"sites": {"Sb": {"isomer_shift_mm_per_s": 1.8, "quadrupole_coupling_mm_per_s": -1.32, "Vzz_1e21_V_per_m2": 3.01, "asymmetry": 0, "Vzz_axis": "along c (towards a neighbouring Ni)"}}}, "ground_state": {"method": "r²SCAN", "program": "dft", "energy_above_hull_meV_per_atom": 46, "magnetic_order": "none"}, "notes_on_the_results": {"notes": ["By Löwdin's projections, Sb's valence shell holds 1.51 s and 3.74 p electrons, of which the p orbital along the axis of Vzz holds 1.22 electrons, and the two across it 1.26 each on average. These counts move charge from anions to cations, so they compare only between sites with like neighbours, and to about 0.03 electron. In our tests an imbalance of under 0.2 electron followed the gradient poorly. In a few test crystals an s electron was worth about −19 mm/s of shift, and a p electron +1."]}, "run_times": {"this_property": ["r²SCAN single point with electric field gradients, 2 runs (10 atoms): 14 s (968 k-points) and 21 s (1,960 k-points) on 16 vCPUs (AMD EPYC).", "r²SCAN single point (10 atoms, 432 k-points): 39 s on 4 vCPUs (AMD EPYC).", "Together these used 12 vCPU-minutes."]}}